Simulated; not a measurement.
{"title": "A matched pair for the selective deposition of Ru: Ru(EtCp)₂, with AcOH as the inhibitor, on Ru(0001) and on Al₂O₃", "precursor": "Ru(EtCp)₂ [bis(ethylcyclopentadienyl)ruthenium]", "inhibitor": "AcOH [acetic acid]", "co-reactant": "H₂ [hydrogen]", "series": ["Selective deposition: each precursor, after AcOH [acetic acid], on two surfaces. The first is bare Ru(0001), and the second is amorphous Al₂O₃ with 7.2 OH per nm²", "Selective deposition: Ru(EtCp)₂ [bis(ethylcyclopentadienyl)ruthenium], after each inhibitor, on two surfaces. The first is bare Ru(0001), and the second is amorphous Al₂O₃ with 7.2 OH per nm²", "Selective deposition: Ru(EtCp)₂ [bis(ethylcyclopentadienyl)ruthenium], after AcOH [acetic acid], on two surfaces. The first is bare Ru(0001), and the second is each member in turn"], "method": "Plane-wave PAW DFT, on periodic slabs. Learned potentials quenched any glass and proposed the poses and paths, and r²SCAN+rVV10 refined the lowest, so it gives the structures, bond lengths and charges. The other functionals' energies are single points on those structures, with hybrids only where the slab has a gap. A lower pose or path may exist, and only a few sorts of first reaction were searched. On a layer those were up to three sorts at what is left of the surface, and one attack on the inhibitor.", "known_errors": "Such calculations failed our test of whether they predict a measured selectivity. A kinetic rule, which we fixed beforehand, turned their energies into a call of growth on one surface, on the other, or with no selectivity. It was right for 22 of 50 published cases (44%), where always saying “no selectivity” is right for 25. Of the 25 selective cases it got 6 and had 3 backwards, and it called 9 of the other 25 selective. Where all the functionals agreed it was right for 19 of 38. On 24 further cases it got 11, as does that same guess. This tests the slabs, the energies and that rule together, and says nothing of any one energy's accuracy. The simpler comparisons of rates that are given here weren't tested themselves, and neither they nor the methods' agreement should be read as a forecast of whether or where a film grows. Each surface is one small, ideal patch, which is taken to stay as it is. A rate is that of the most reactive site that was found, however scarce, so a face with few such sites can seem as reactive as one with many. Steps, grain boundaries, dirt, later reactions, the precursor's decomposition in the gas and the growth of nuclei are left out, so a ratio of first steps' rates isn't a film's selectivity. This method's transition states missed our check against measurements: r²SCAN+rVV10 put 18 of 19, mostly of small molecules on silicon and metals, lower against the gas than experiments do, and was off by 0.38 eV on average (76% of their mean size, or 3.7 decades in a rate at 250 °C), and rev-vdW-DF2 by 0.30 eV (59%). A second check judged r²SCAN+rVV10's mean errors by pass marks that we fixed beforehand. Its measurements are mostly of small molecules, and its desorptions mostly of weakly bound ones, near 200 K. The 55 free-energy barriers to desorption from metals were 22% off, mostly too high, which passes, but is no better than guessing one value for all (rev-vdW-DF2 was 30% off, mostly too low, and misses). Without Au and Ag r²SCAN+rVV10's error is 32%, which would miss. The 31 on bare oxides and graphite were 18% off, which passes (rev-vdW-DF2 was 29% off, and misses). The 20 prefactors of desorption were 1.5 decades off, mostly too high, which only just passes, but is no better than guessing one value for all. The 16 free-energy barriers to a first reaction on metals were 26% off, mostly too low, which misses (rev-vdW-DF2 was 26% off, mostly too low, and misses). The 14 free-energy barriers to a layer's decomposition on metals were 51% off, mostly too high, which misses, and is no better than guessing one value for all (rev-vdW-DF2 was 50% off, and misses). The worst was four times too high, in a perfect layer that left its fragments no free site, and 3 more layers gave no value. The 10 chances that a precursor reacts at a collision were 4.2 decades off, too high in 8, which misses, and is no better than guessing one value for all (rev-vdW-DF2 was 4.0 decades off, too high in 8, and misses). About half of those references are our estimates from the dose that saturates a face, whereas the calculation is for its best site. The 12 chances that H₂ or CH₄ reacts at a collision with a metal were 1.6 decades off, too high in 12, which passes (rev-vdW-DF2 was 1.0 decades off, too high in 10, and passes). The 43 full layers' densities were 27% off, which misses. On metals the outcome was right for 42 of 43 molecules that react on heating, and 18 of 27 that leave whole, which misses. Another 5 of its slowest cases hadn't ended. No rate was checked for a precursor of Mo, Ru or Hf, on a native oxide, or for any precursor on a layer. The Al₂O₃ slab isn't in its lowest form. The values here count from the slab as it was prepared, unless they say otherwise.", "definitions": "Energies are electronic ones, in eV, with no zero-point term. A binding energy, a top and a reaction energy count from the surface and the molecule apart, and are negative where they lie lower. A reaction's top is its highest saddle, or what stands in for one, and its products may lie higher still. Its barrier is that top above the whole molecule's bound state, as it's given. No barrier was searched between that state and the gas or a path's start, so the desorption barrier is taken as the binding's size. A reaction's values are those of the site where its path was followed, and its product may lie lower at another. A table of the fastest reaction's rates takes each method's own fastest at each temperature. But on a layer each reaction's way in from the gas was followed too, and gives the top where it's the harder step. A layer's loss counts from the intact layer, with any co-reactant apart. It's that of one of the better-held molecules, so a weaker one may go sooner, and the last ones later. A method that has no value for it is given r²SCAN+rVV10's in the fates. Those and the uptakes are a freshly dosed layer's, before any co-reactant. A star marks what is bound to the surface, and ·H a molecule or ligand that has taken up a hydrogen.", "rates": {"about": "Rates are by transition-state theory, from each named method's energies on r²SCAN+rVV10's structures, with a value for each temperature. The spread is the range of the methods' logarithms. rev-vdW-DF2 and optB88-vdW are close kin, so their agreement shows little. Gases are ideal, with their translation, rigid rotation, symmetry number and spin. Calculated vibrations are r²SCAN+rVV10's harmonic ones, of the whole molecule and of the surface's light atoms that it engages. A small imaginary one counts as real, and any under 50 cm⁻¹ is raised to that. Estimated vibrations come from a rule of ours, which turns a gas's rigid motions into soft vibrations and is fitted to calculated ones, so their prefactors are only typical ones. On 919 calculated states, most of them outside that fit, it misses the free energy's thermal part by 12% on average (about 13-fold in a rate at 280 °C), and by far more with bulky ligands, so it's shifted to match a like calculated state where there is one. For a bulky precursor that is bonded or reacting on an insulator's layer, that shift instead comes from fits of ours to how tightly its structure is held, made on about 4,000 calculated states. With each face left out in turn, they miss those states' thermal part by 5% on average (about threefold in a rate at 250 °C). They're less sure in the most crowded states, and at a top that is no saddle. On a conductor's layer the same fits are used, and are less sure, since they were made on insulators. They're corrected there by half of their mean miss on the clean face, for that precursor or else for others. Every site is taken to cover 0.2 nm², to match the calculated one, to ignore its neighbours and to trap each molecule that strikes it while it's empty. Desorption follows from that by detailed balance. “At once” marks a constant over kT/h, about 10¹³ s⁻¹, where this theory fails and no spread is given. A reaction's rate is how fast an unreacted site is converted for good, if that were its only reaction. A product can fall back until its by-product leaves, or until a further step uses it up, which is assumed to take a second. Only the time that a site spends unreacted is counted, so a rate can exceed that step's. A layer's group that leaves as a molecule counts as lost only once it's in the gas. An H atom that splits off an arriving molecule on a metal is assumed not to return. The rate includes the wait for a molecule, so it can't exceed the collisions, and methods that all reach that limit may still differ on the barrier. Tunnelling, other conformers and a weakly bound molecule's free gliding are left out, so the spread isn't the whole error. These are single steps on an ideal face, and not rates of growth.", "celsius": [150, 250, 350], "pressures_Pa": {"precursor": 10, "inhibitor": 100, "co-reactant": 100}}, "surfaces": {"Ru(0001)": {"is": "bare Ru(0001)", "work_function_eV": {"r²SCAN+rVV10": 5.15}}, "Al₂O₃": {"is": "amorphous Al₂O₃ with 7.2 OH per nm²", "note": "This is one patch of 1.1 nm² of one glass, whose sites differ from each other and from other patches'.", "slab's_band_edges_from_the_vacuum_eV": {"r²SCAN+rVV10": {"highest_filled": -6.72, "lowest_empty": -2.14}, "HSE06-D3(BJ)": {"highest_filled": -7.6, "lowest_empty": -1.92}}}}, "precursor_on_the_clean_surfaces": {"Ru(0001)": {"cell": "1.01 nm², 64 atoms before the gas, 3×3 k-points and 510 eV", "doubts": ["Some of these results are doubtful; see the notes after them."], "whole_molecule": {"held_by": "3 bonds between its Ru and the face's Ru and 5 bonds between its C and the face's Ru", "shortest_distances_Å": {"its Ru to the face's Ru": 2.56, "its C to the face's Ru": 2.14}, "its_most_stretched_bond": "Ru–C, by 114%", "bader_charge_of_the_bound_molecule_e": -0.38, "binding_energy_eV": {"r²SCAN+rVV10": -3.15, "rev-vdW-DF2": -2.7, "optB88-vdW": -2.62, "spread": "0.53 eV (17%)"}, "vibrations": "calculated", "desorption": {"log10_prefactor_per_second_at_250_C": 18.1, "log10_rate_constant_per_second": {"r²SCAN+rVV10": [-20.3, -13.0, -8.0], "rev-vdW-DF2": [-15.0, -8.6, -4.3], "optB88-vdW": [-14.0, -7.9, -3.7], "spread": [6.3, 5.1, 4.3]}}}, "fastest_reaction_by_r²SCAN+rVV10_at_250_C": {"equation": "Ru(EtCp)₂ → C₁₄H₁₇Ru* + H*, by C–H scission", "doubts": ["Its top is the highest structure on the lowest way through all that DFT's search calculated, and may be no true saddle.", "Some of these results are doubtful; see the notes after them."], "sort": "scission of one of its C–H bonds", "lengths_at_its_top_Å": {"C–H, parting": 1.44}, "bader_charge_of_the_gas's_atoms_at_its_end_e": -0.59, "reaction_energy_eV": {"r²SCAN+rVV10": -3.94, "rev-vdW-DF2": -3.44, "optB88-vdW": -3.31, "spread": "0.63 eV (16%)"}, "vibrations": "calculated", "log10_prefactor_per_second_at_250_C": 13.0, "notes_on_the_results": {"doubts": ["An approximate top stands in for its transition state, so its rate is rough.", "On its path the molecule comes near its periodic image, so the values include that contact."]}}, "other_reactions": [{"equation": "Ru(EtCp)₂ → Ru(EtCp)* + EtCp*", "no_result": "DFT followed it, but its top, its product or its rate was unsound, so its values are left out. As calculated it wasn't clearly faster than those that are given, though it might be."}], "notes_on_the_results": {"doubts": ["The bound molecule comes within 2.3 Å of its periodic image, so its energy includes that contact.", "The bound molecule has a bond far longer than in the gas (Ru–C, by 114%), so it's only loosely called whole. Its binding, and the barriers that count from it, are those of a molecule that has already opened or partly come apart."]}}, "Al₂O₃": {"cell": "1.11 nm², 111 atoms before the gas, 1×1 k-points and 540 eV", "doubts": ["Some of these results are doubtful; see the notes after them."], "whole_molecule": {"held_by": "no bond or hydrogen bond, going by distances", "shortest_distances_Å": {"its Ru to the face's H": 2.82}, "bader_charge_of_the_bound_molecule_e": 0.03, "binding_energy_eV": {"r²SCAN+rVV10": -1.15, "rev-vdW-DF2": -0.99, "optB88-vdW": -1.34, "HSE06-D3(BJ)": -1.28, "ωB97M-V": -1.24, "spread": "0.35 eV (30%)"}, "vibrations": "calculated", "desorption": {"log10_prefactor_per_second_at_250_C": 17.8, "log10_rate_constant_per_second": {"r²SCAN+rVV10": [7.8, 9.4], "rev-vdW-DF2": [7.3, 9.4, 10.7], "optB88-vdW": [3.2, 6.0, 7.9], "HSE06-D3(BJ)": [3.9, 6.6, 8.4], "ωB97M-V": [4.3, 6.9, 8.7]}}}, "fastest_reaction_by_r²SCAN+rVV10_at_250_C": {"equation": "O–H* + Ru(EtCp)₂ → O–Ru(EtCp)* + EtCpH", "sort": "exchange of its EtCp with the face's O–H", "lengths_at_its_top_Å": {"O–H, parting": 1.93, "H–C, forming": 1.12, "Ru–O, forming": 3.01}, "reaction_energy_with_the_by_product_in_the_gas_eV": {"r²SCAN+rVV10": 1.49, "rev-vdW-DF2": 1.57, "optB88-vdW": 1.25, "HSE06-D3(BJ)": 1.44, "ωB97M-V": 1.45, "spread": "0.32 eV (21%)"}, "desorption_barrier_of_the_by_product_eV": {"r²SCAN+rVV10": 1.17, "rev-vdW-DF2": 1.15, "optB88-vdW": 1.24, "HSE06-D3(BJ)": 0.94, "ωB97M-V": 0.93, "spread": "0.31 eV (26%)"}, "vibrations": "calculated", "log10_prefactor_per_second_at_250_C": 11.4}, "notes_on_the_results": {"doubts": ["One of the face's protons moved to, or well towards, another atom under the bound molecule. The binding includes that, and no barrier to it was searched for."]}}}, "inhibitor_on_the_clean_surfaces": {"Ru(0001)": {"cell": "1.01 nm², 64 atoms before the gas, 3×3 k-points and 540 eV", "whole_molecule": {"held_by": "1 bond between its O and the face's Ru", "shortest_distances_Å": {"its O to the face's Ru": 2.15}, "its_most_stretched_bond": "O–H, by 4%", "bader_charge_of_the_bound_molecule_e": -0.04, "binding_energy_eV": {"r²SCAN+rVV10": -1.11, "rev-vdW-DF2": -0.92, "optB88-vdW": -0.95, "spread": "0.19 eV (17%)"}, "vibrations": "calculated", "desorption": {"log10_prefactor_per_second_at_250_C": 16.7, "log10_rate_constant_per_second": {"r²SCAN+rVV10": [4.2, 6.6, 8.2], "rev-vdW-DF2": [6.4, 8.4, 9.7], "optB88-vdW": [6.1, 8.1, 9.5], "spread": [2.2, 1.8, 1.5]}}}, "fastest_reaction_by_r²SCAN+rVV10_at_250_C": {"equation": "AcOH → OAc* + H*, by O–H scission", "doubts": ["Some of these results are doubtful; see the notes after them."], "sort": "scission of its O–H bond", "lengths_at_its_top_Å": {"O–H, parting": 1.25}, "bader_charge_of_the_gas's_atoms_at_its_end_e": -0.89, "reaction_energy_eV": {"r²SCAN+rVV10": -2.26, "rev-vdW-DF2": -1.93, "optB88-vdW": -1.94, "spread": "0.33 eV (15%)"}, "vibrations": "calculated and estimated", "log10_prefactor_per_second_at_250_C": 12.8, "notes_on_the_results": {"doubts": ["Its reaction energy is that of a lower form of the product, to which no way was calculated."]}}, "other_reactions": [{"equation": "AcOH → C₂H₃O₂* + H*, by C–H scission", "doubts": ["Some of these results are doubtful; see the notes after them."], "r²SCAN+rVV10": {"reaction_energy_eV": -1.68}, "notes_on_the_results": {"doubts": ["Its reaction energy is that of a lower form of the product, to which no way was calculated."]}}]}, "Al₂O₃": {"cell": "1.11 nm², 111 atoms before the gas, 1×1 k-points and 540 eV", "doubts": ["Some of these results are doubtful; see the notes after them."], "whole_molecule": {"held_by": "1 bond between its O and the face's Al and 1 hydrogen bond between its H and the face's O", "shortest_distances_Å": {"its O to the face's Al": 1.88, "its H to the face's O": 1.4}, "its_most_stretched_bond": "O–H, by 12%", "bader_charge_of_the_bound_molecule_e": -0.08, "binding_energy_eV": {"r²SCAN+rVV10": -1.5, "rev-vdW-DF2": -1.32, "optB88-vdW": -1.42, "HSE06-D3(BJ)": -1.42, "ωB97M-V": -1.42, "spread": "0.18 eV (12%)"}, "vibrations": "calculated", "desorption": {"log10_prefactor_per_second_at_250_C": 18.4, "log10_rate_constant_per_second": {"r²SCAN+rVV10": [1.2, 4.5, 6.7], "rev-vdW-DF2": [3.3, 6.2, 8.1], "optB88-vdW": [2.2, 7.4], "HSE06-D3(BJ)": [2.2, 7.4], "ωB97M-V": [2.2, 7.4]}}}, "fastest_reaction_by_r²SCAN+rVV10_at_250_C": {"equation": "OH* + AcOH → OAc* + H₂O", "sort": "condensation of its O–H with the face's O–H group", "lengths_at_its_top_Å": {"O–H, parting": 1.03, "H–O, forming": 1.53, "Al–O, forming": 2.64}, "reaction_energy_with_the_by_product_in_the_gas_eV": {"r²SCAN+rVV10": -0.63, "rev-vdW-DF2": -0.54, "optB88-vdW": -0.62, "HSE06-D3(BJ)": -0.71, "ωB97M-V": -0.67, "spread": "0.17 eV (27%)"}, "the_same_with_the_product_settled_to_a_lower_form_which_the_rates_do_not_use_eV": {"r²SCAN+rVV10": -0.81, "rev-vdW-DF2": -0.67, "optB88-vdW": -0.75, "HSE06-D3(BJ)": -0.77, "ωB97M-V": -0.9, "spread": "0.23 eV (28%)"}, "desorption_barrier_of_the_by_product_eV": {"r²SCAN+rVV10": 0.39, "rev-vdW-DF2": 0.35, "optB88-vdW": 0.35, "HSE06-D3(BJ)": 0.23, "ωB97M-V": 0.24, "spread": "0.16 eV (41%)"}, "vibrations": "calculated and estimated", "log10_prefactor_per_second_at_250_C": 13.4}, "other_reactions": [{"equation": "AcOH → OAc* + H*, by O–H scission", "doubts": ["Some of these results are doubtful; see the notes after them."], "r²SCAN+rVV10": {"reaction_energy_eV": -1.46}, "notes_on_the_results": {"doubts": ["At 250 °C its product mostly falls back.", "Its top is a saddle that a separate search of ours found, and wasn't converged again here.", "Its reaction energy is that of a lower form of the product, to which no way was calculated."]}}], "notes_on_the_results": {"doubts": ["One of the face's protons moved to, or well towards, another atom under the bound molecule. The binding includes that, and no barrier to it was searched for."]}}}, "inhibitor_layers": {"Ru(0001)": {"form": "a layer of C₂H₃O₂ from AcOH, held by O–Ru bonds (AcOH → C₂H₃O₂* + ½ H₂)", "molecules_in_the_cell": 12, "molecules_per_nm2": 7.6, "height_Å": 4.6, "bonds_to_the_face": {"O–Ru": {"for_each_molecule": 2.0, "mean_Å": 2.08}}, "share_of_the_face_hidden_from_above": 0.99, "widest_opening_from_above_Å": 0.4, "widest_opening_with_one_missing_Å": 2.1, "energy_of_adding_the_first_eV": {"r²SCAN+rVV10": -1.55, "rev-vdW-DF2": -1.35, "optB88-vdW": -1.44, "spread": "0.20 eV (13%)"}, "loss_by_heat": {"equation": "C₂H₃O₂* → C₂H₃O* + O*", "doubts": ["An acid's layer on a metal may also decompose by C–H scission, which wasn't searched, and so may go far sooner than this.", "Some of these results are doubtful; see the notes after them."], "reaction_energy_eV": {"r²SCAN+rVV10": 2.07, "rev-vdW-DF2": 2.01, "optB88-vdW": 2.04, "spread": "0.06 eV (3%)"}, "vibrations": "calculated and estimated", "notes_on_the_results": {"doubts": ["By r²SCAN+rVV10 at 250 °C its product mostly falls back, so its rate of crossing is an upper limit on its decomposing by this path.", "In C₂H₃O₂* → C₂H₃O* + O* nothing was followed to the gas. Its products lie where the path ended, which may be far above their lowest places. So the molecule may decompose nearly as fast as it crosses that top."]}}, "loss_by_H₂": {"equation": "C₂H₃O₂* + H₂ → AcOH + H*", "doubts": ["Some of these results are doubtful; see the notes after them."], "reaction_energy_with_the_by_product_in_the_gas_eV": {"r²SCAN+rVV10": 1.78, "rev-vdW-DF2": 1.55, "optB88-vdW": 1.76, "spread": "0.23 eV (13%)"}, "vibrations": "calculated", "notes_on_the_results": {"doubts": ["This is of H₂'s binding. The face has rearranged under the bound molecule, in that 1 of its Ru–O bonds parted. The binding includes that, and no barrier to it was searched for."]}}}, "Al₂O₃": {"form": "a layer of C₂H₃O₂ from AcOH, held by O–Al bonds, in place of some of the face's OH (AcOH + OH* → C₂H₃O₂* + H₂O)", "height_Å": 2.7, "bonds_to_the_face": {"O–Al": {"for_each_molecule": 1.7, "mean_Å": 1.9}}, "hydrogen_bonds": {"the face's O–H to its O": {"for_each_molecule": 0.3, "mean_Å": 1.66}}, "share_of_the_face_hidden_from_above": 0.86, "widest_opening_from_above_Å": 1.9, "widest_opening_with_one_missing_Å": 3.0, "face's_protons_left_in_the_cell": {"O–H": 2}, "energy_of_adding_the_first_eV": {"r²SCAN+rVV10": -0.81, "rev-vdW-DF2": -0.65, "optB88-vdW": -0.74, "HSE06-D3(BJ)": -0.77, "ωB97M-V": -0.88, "spread": "0.23 eV (28%)"}, "loss_by_heat": {"equation": "C₂H₃O₂* + H* → AcOH", "doubts": ["Some of these results are doubtful; see the notes after them."], "reaction_energy_with_the_by_product_in_the_gas_eV": {"r²SCAN+rVV10": 1.82, "rev-vdW-DF2": 1.57, "optB88-vdW": 1.78, "HSE06-D3(BJ)": 1.63, "ωB97M-V": 1.86, "spread": "0.29 eV (16%)"}, "vibrations": "calculated and estimated", "notes_on_the_results": {"doubts": ["Its top has no imaginary vibration among the atoms that were moved, so it's very flat, or needs more of the face to move.", "Bonds other than its own changed too, and the energies include that.", "The step C₂H₃O₂* + H* → AcOH uses up a cell's 2 remaining acidic H, so by itself it can take at most 2 of its 6 molecules, and only thins the layer.", "The layer is crowded, in that its weakest molecule gains 1.1 eV less than a lone one in r²SCAN+rVV10. Any one molecule's loss can relieve that, so a fast loss may only thin the layer."]}}, "loss_by_H₂": {"equation": "C₂H₃O₂* + H₂ → AcOH + H*", "doubts": ["Some of these results are doubtful; see the notes after them."], "reaction_energy_with_the_by_product_in_the_gas_eV": {"r²SCAN+rVV10": 1.91, "rev-vdW-DF2": 1.73, "optB88-vdW": 1.91, "HSE06-D3(BJ)": 1.75, "ωB97M-V": 1.89, "spread": "0.18 eV (9%)"}, "vibrations": "calculated", "notes_on_the_results": {"doubts": ["The layer is crowded, in that its weakest molecule gains 1.1 eV less than a lone one in r²SCAN+rVV10. Any one molecule's loss can relieve that, so a fast loss may only thin the layer."]}}, "notes_on_the_results": {"doubts": ["At 200 °C, with the inhibitor at 100 Pa and what it gives off at 0.1 Pa, this layer's free energy is up to 0.5 eV a cell above that of a layer of 4 molecules, by r²SCAN+rVV10 and a lone molecule's thermal terms. So it would fill only with more of the inhibitor, or less of that gas."]}}}, "precursor_on_a_full_layer": {"Ru(0001)": {"cell": "1.57 nm², with 184 atoms in the slab and its layer, 2×2 k-points and a cutoff of 540 eV", "not_searched": ["The clean face's reaction Ru(EtCp)₂ → Ru(EtCp)* + EtCp* wasn't searched here."], "whole_molecule": {"held_by": "no bond or hydrogen bond, going by distances", "shortest_distances_Å": {"its H to an inhibitor's H": 2.17}, "height_of_its_Ru_above_the_undisturbed_layer's_highest_heavy_atom_Å": 4.9, "bader_charge_of_the_bound_molecule_e": 0.01, "binding_energy_eV": {"r²SCAN+rVV10": -0.53, "rev-vdW-DF2": -0.42, "optB88-vdW": -0.63, "spread": "0.21 eV (40%)"}, "vibrations": "estimated", "desorption": {"log10_rate_constant_per_second": {"r²SCAN+rVV10": ["at once", "at once", "at once"], "rev-vdW-DF2": ["at once", "at once", "at once"], "optB88-vdW": [12.0, "at once", "at once"]}}}}, "Al₂O₃": {"cell": "1.11 nm², with 141 atoms in the slab and its layer, 1×1 k-points and a cutoff of 540 eV", "doubts": ["Some of these results are doubtful; see the notes after them."], "whole_molecule": {"held_by": "no bond or hydrogen bond, going by distances", "shortest_distances_Å": {"its H to an inhibitor's O": 2.27}, "height_of_its_Ru_above_the_undisturbed_layer's_highest_heavy_atom_Å": 2.3, "bader_charge_of_the_bound_molecule_e": 0.01, "binding_energy_eV": {"r²SCAN+rVV10": -0.82, "rev-vdW-DF2": -0.73, "optB88-vdW": -1.05, "HSE06-D3(BJ)": -0.85, "ωB97M-V": -0.92, "spread": "0.32 eV (39%)"}, "vibrations": "estimated", "desorption": {"log10_prefactor_per_second_at_250_C": 18.2, "log10_rate_constant_per_second": {"r²SCAN+rVV10": [9.8, 11.4, 12.5], "rev-vdW-DF2": [10.8, 12.3, "at once"], "optB88-vdW": [7.1, 9.2, 10.7], "HSE06-D3(BJ)": [9.4, 11.1, 12.2], "ωB97M-V": [8.6, 10.5, 11.7], "spread": [3.7, 3.1, null]}}}, "notes_on_the_results": {"doubts": ["The bound precursor comes within 2.6 Å of its periodic image, so its energy includes that contact.", "The search met a form of the layer that lies 0.28 eV below the one that it was given, and its energies count from that."]}}}, "precursor_on_a_layer_with_one_molecule_missing": {"Ru(0001)": {"cell": "1.57 nm², with 177 atoms in the slab and its layer, 2×2 k-points and a cutoff of 540 eV", "not_searched": ["The clean face's reaction Ru(EtCp)₂ → Ru(EtCp)* + EtCp* wasn't searched here."], "whole_molecule": {"held_by": "no bond or hydrogen bond, going by distances", "shortest_distances_Å": {"its C to an inhibitor's H": 2.59}, "height_of_its_Ru_above_the_undisturbed_layer's_highest_heavy_atom_Å": 3.4, "bader_charge_of_the_bound_molecule_e": 0.01, "binding_energy_eV": {"r²SCAN+rVV10": -0.65, "rev-vdW-DF2": -0.53, "optB88-vdW": -0.81, "spread": "0.28 eV (43%)"}, "vibrations": "estimated", "desorption": {"log10_rate_constant_per_second": {"r²SCAN+rVV10": [11.8, "at once", "at once"], "rev-vdW-DF2": ["at once", "at once", "at once"], "optB88-vdW": [10.0, 11.6, 12.6]}}}, "fastest_reaction_by_r²SCAN+rVV10_at_250_C": {"equation": "Ru(EtCp)₂ → C₁₄H₁₇Ru* + H*, by C–H scission", "doubts": ["Some of these results are doubtful; see the notes after them."], "sort": "scission of one of its C–H bonds", "lengths_at_its_top_Å": {"C–H, parting": 1.65}, "reaction_energy_eV": {"r²SCAN+rVV10": -0.19, "rev-vdW-DF2": 0.27, "optB88-vdW": 0.11, "spread": "0.46 eV (242%)"}, "vibrations": "estimated", "log10_prefactor_per_second_at_250_C": 12.3, "notes_on_the_results": {"doubts": ["By r²SCAN+rVV10 at 250 °C its H could return within a second, so its rate holds only if that H is carried off."]}}}, "Al₂O₃": {"cell": "1.11 nm², with 136 atoms in the slab and its layer, 1×1 k-points and a cutoff of 540 eV", "doubts": ["Some of these results are doubtful; see the notes after them."], "whole_molecule": {"held_by": "no bond or hydrogen bond, going by distances", "shortest_distances_Å": {"its Ru to an inhibitor's H": 2.86}, "height_of_its_Ru_above_the_undisturbed_layer's_highest_heavy_atom_Å": 0.7, "bader_charge_of_the_bound_molecule_e": 0.04, "binding_energy_eV": {"r²SCAN+rVV10": -0.85, "rev-vdW-DF2": -0.8, "optB88-vdW": -1.16, "HSE06-D3(BJ)": -0.95, "ωB97M-V": -0.97, "spread": "0.36 eV (42%)"}, "vibrations": "estimated", "desorption": {"log10_prefactor_per_second_at_250_C": 18.2, "log10_rate_constant_per_second": {"r²SCAN+rVV10": [9.4, 11.1, 12.2], "rev-vdW-DF2": [10.1, 11.7, 12.7], "optB88-vdW": [5.7, 8.1, 9.7], "HSE06-D3(BJ)": [8.3, 10.2, 11.5], "ωB97M-V": [8.0, 9.9, 11.3], "spread": [4.4, 3.6, 3.0]}}}, "notes_on_the_results": {"doubts": ["The search met a form of the layer that lies 0.39 eV below the one that it was given, and its energies count from that.", "Other bonds changed too, or an inhibitor was pushed up, and the energies include that."]}}}, "comparison": {"about": "These are calculated steps on ideal slabs, and no forecast of whether or where a film grows, even where the methods agree. A rule that we built on such steps called 22 of 50 published cases of selective deposition rightly (44%), where always saying “no selectivity” gets 25. What follows comes from the same states as the rates above. The precursor's uptake is how often an empty site gains it for at least a second. Where the bound molecule stays that long, every collision is assumed to count, less any that a calculated saddle before that state turns back. Otherwise it's the collisions times the chance of its likeliest reaction that leaves its central atom there. It has a range where a product can fall back or carry that atom off, or where the whole molecule, if it ignored its neighbours, would fill most sites but leaves within a second, as the further step that uses that state up takes a second or no time. Where r²SCAN+rVV10 has a by-product leave within that second, its calculated exit is the further step, and gives no range. By our own criterion the inhibitor stays where a lone molecule takes the layer's form within 100 s at 100 Pa, and then can't return to the gas within a second. A form that loses an H to a metal, or an acidic one to a bare metallic nitride's N or a metal's adsorbed O (whose hop to the metal is assumed), stays instead unless it's over 0.2 eV uphill in free energy, with that H adsorbed or gone as H₂ at 0.1 Pa, and always where we lack the H's energy. The layer is then taken to be complete, unless heat removes one of its molecules, or takes one over the top of a scission on a metal (other than a β hydrogen's), within a second, which may only thin it, and the precursor then has no rate. Nor has it where a form that wouldn't last crosses such a top, or loses one of two fragments other than H, sooner than it returns to the gas. Otherwise, where no form stays the surface is taken to be clean, though a few molecules may still break there, and where only another form does, whose layer wasn't calculated, the precursor has no rate. A layer is full by our own cut-off on what a further molecule gains, and a missing molecule's site is as it was before the inhibitor came. Further bonds, cross-links and reactions of a molecule's leftover ligands are left out, and only a few sorts of loss were searched. A form that has given off a by-product is assumed not to return, though on a hydroxylated oxide it might, by taking a neighbouring OH's proton.", "the_inhibitor's_fate": {"Ru(0001)": {"note": "These leave out a possible way of decomposing, which wasn't searched.", "r²SCAN+rVV10": ["stays", "stays", "stays"], "rev-vdW-DF2": ["stays", "stays", "stays"], "optB88-vdW": ["stays", "stays", "stays"]}, "Al₂O₃": {"rev-vdW-DF2": ["stays but may not fill its layer", "stays but may not fill its layer", "stays but may not fill its layer"], "optB88-vdW": ["stays but may not fill its layer", "stays but may not fill its layer", "stays but may not fill its layer"], "ωB97M-V": ["stays but may not fill its layer", "stays but may not fill its layer", "stays but may not fill its layer"]}}, "log10_of_the_precursor's_uptake_on_Ru(0001)_over_that_on_Al₂O₃": {"without the inhibitor": {"r²SCAN+rVV10": [17.6, 15.4, 13.9], "rev-vdW-DF2": [18.5, 16.1], "optB88-vdW": ["0.0 to 14.1", 12.2, 11.2]}}, "at_250_C": {"the inhibitor": "By r²SCAN+rVV10, on Ru(0001) the inhibitor stays, and on Al₂O₃ it stays but may not fill its layer. On Ru(0001) the layer may decompose far sooner than calculated, by a scission that wasn't searched. On Al₂O₃ the full layer's free energy is up to 0.4 eV a cell above that of 4 of its 6 molecules, with its by-product at 0.1 Pa, so it may not fill. The film's own surface is like Ru(0001), so in this model further doses of the inhibitor would fare on the film as they do there.", "without the inhibitor": "By r²SCAN+rVV10, on Ru(0001) the precursor binds by 3.2 eV and stays, and is assumed to be taken up at every collision, which is an upper limit, as any barrier on its way in is left out. On Ru(0001) its bound state already has a bond far longer than in the gas, and so is partly reacted. On Al₂O₃ the precursor is taken up by reacting (O–H* + Ru(EtCp)₂ → O–Ru(EtCp)* + EtCpH), at under 10^-10 s⁻¹. Its calculated uptake is at least tenfold faster on Ru(0001) by all 3 methods."}}, "run_times": {"about": "Measured hours of all the calculations that this pair draws on, most of which other records share. A card is a GPU.", "programs": ["dft", "dft", "PET-MAD-S 1.6.0", "dft-python", "simple-dftd3 1.7"], "r²SCAN+rVV10": {"core_hours": 2432.03, "card_hours": 0.85}, "rev-vdW-DF2": {"core_hours": 218.2}, "optB88-vdW": {"core_hours": 221.7}, "HSE06-D3(BJ)": {"core_hours": 2.63, "card_hours": 0.19}, "ωB97M-V": {"core_hours": 5.92, "card_hours": 0.38}, "searches, and other runs": {"core_hours": 1056.4, "card_hours": 0.33}}}